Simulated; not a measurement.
{"formula": "CuPuZrS4", "space_group": "Imma", "property": "plasma frequency and Fermi velocity", "method": {"name": "r²SCAN", "program": "The DFT code and BoltzTraP2 26.3.1", "known_error": "In our tests on 28 metals, its plasma frequencies missed the measured ones by 13% in the median and were mostly too high, most of all in the magnets Fe and FeSn, at 1.7 and 2.6 times the measured."}, "notes": ["BoltzTraP2 interpolated the bands from 2197 irreducible k-points. The sums over the Fermi surface are at 300 K, without spin–orbit coupling. The plasma frequency is Drude's, unscreened. All electrons are taken to have one mean free path λ, which isn't calculated. Correlations that make electrons heavier are left out.", "In reality an actinide's 5f bands are much changed by spin–orbit coupling and by correlation, which are left out, so these figures are only a rough guide wherever those bands reach the Fermi level.", "These are the figures of the magnetic order that is given, and can change much with that order.", "The remaining notes are on the crystal's structure and ground state.", "A partly filled 5f shell has several states in r²SCAN, and a calculation can end in one that is up to 0.1 eV per atom above the lowest, with another gap and another ranking of the magnetic orders.", "r²SCAN puts the filled 5f levels of plutonium too high and the empty ones too low, which can close a gap, and then makes its magnetic order unreliable.", "r²SCAN can give a metal moments that are too large, or that the real one lacks, and can choose the wrong order."], "caution": "Some of these results are doubtful; see the notes after them.", "values": {"plasma_frequency_eV": 0.73, "rms_fermi_velocity_1e5_m_per_s": 1.51, "resistivity_times_mean_free_path_1e-16_ohm_m2": 200, "lowest_plasma_frequency_eV": 0.67, "highest_plasma_frequency_eV": 0.81, "resistivity_times_mean_free_path_along_best_axis_1e-16_ohm_m2": 176, "resistivity_times_mean_free_path_along_worst_axis_1e-16_ohm_m2": 224, "spin_polarisation_of_current_percent": 12}, "structure": {"cell": {"a": 7.444, "b": 7.75, "c": 10.793}, "sites": [["Cu", "4e", 0, 0.25, 0.6236], ["Pu", "4a", 0, 0, 0], ["Zr", "4c", 0.25, 0.25, 0.25], ["S", "8h", 0, 0.0143, 0.2562], ["S", "8i", 0.2413, 0.25, 0.4872]], "relaxed_in": "r²SCAN", "starting_structure": "a calculated one from the Alexandria database"}, "ground_state": {"method": "r²SCAN", "program": "dft", "energy_above_hull_meV_per_atom": 53, "magnetic_order": "ferromagnetic", "kind_of_order_is_decided_in_this_method": false}, "notes_on_the_results": {"notes": ["The plasma frequency is 0.81 eV along a, 0.70 along b and 0.67 along c, with a root mean square of 0.73.", "The resistivity times λ is 176 × 10⁻¹⁶ Ω m² along a, 205 along c and 224 along b, with a harmonic mean of 200.", "The mean plasma frequency is 0.55 eV for the majority spin and 0.48 eV for the minority spin, which add in squares. In these sums the two spins have 0.18 and 0.02 states per eV and atom, with root-mean-square velocities of 1.18 and 3.64 × 10⁵ m/s. With one relaxation time, the current's spin polarisation is 12%, in favour of the majority spin.", "In this method it has few carriers, whose number rests on a slight overlap of the bands, so these figures are only rough.", "The remaining notes are on the crystal's structure and ground state.", "The ground state's moments on plutonium are the spins alone, without the orbital moments that spin–orbit coupling brings. The real moments on plutonium, and their order, may be quite different, or they may vanish.", "The magnetic order is undecided, since the states that were compared may fill their orbitals differently.", "Spin–orbit coupling takes the ground state's density of states at the Fermi level from 0.21 to 0.27 per eV per atom."]}, "run_times": {"this_property": ["r²SCAN single point with band energies, 14 runs (14 atoms, 300 k-points, spin-polarised): from 5.2 min (bands at 125 k-points) to 10 min (bands at 439 k-points) on 16 vCPUs (Intel Xeon), summing to 2.0 h.", "BoltzTraP2, band interpolation and Boltzmann transport, 5 runs (14 atoms, 10 bands): from 3 s (54 irreducible k-points) to 26 s (2,197 irreducible k-points) on 4 vCPUs, summing to 42 s.", "Together these used 32 vCPU-hours."]}}